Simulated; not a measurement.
{"formula": "BaBi", "space_group": "C2/m", "property": "electric field gradients and quadrupole couplings", "method": {"name": "r²SCAN+rVV10", "program": "dft", "known_error": "In our tests on 74 crystals, 83 quadrupole couplings of various elements lay typically 10% from the measured ones, and within 25% four times in five, though small ones can be far off."}, "notes": ["The gradients are for atoms at rest. Vzz is the tensor's principal value of largest size. A coupling is the size of eQVzz/h, for the isotope's tabulated quadrupole moment Q (Stone, IAEA, INDC(NDS)-0833, 2021, and for Bi arXiv:2503.19488). The gradients are calculated with harder PAW data than usual, which can change the gradients at elements other than Bi by about a tenth.", "Spin–orbit coupling is left out, which can move the gradients at and beside Bi. In our tests it moved some heavy elements' by next to nothing, and Bi's in Bi₂Se₃ by over half."], "caution": "Some of these results are doubtful; see the notes after them.", "values": {"sites": {"Ba": {"Vzz_1e21_V_per_m2": 6.03, "asymmetry": 0.17, "isotope": "137Ba", "quadrupole_coupling_size_MHz": 34.4, "highest_NQR_line_MHz": 17.3}, "Bi": {"Vzz_1e21_V_per_m2": 100, "asymmetry": 0.04, "Vzz_axis": "towards a neighbouring Bi", "isotope": "209Bi", "quadrupole_coupling_size_MHz": 1024, "highest_NQR_line_MHz": 171}}}, "structure": {"cell": {"a": 12.859, "b": 4.904, "c": 5.376, "beta": 101.19}, "sites": [["Ba", "4i", 0.1233, 0, 0.2444], ["Bi", "4i", 0.402, 0, 0.288]], "relaxed_in": "r²SCAN+rVV10", "starting_structure": "a calculated one from the Alexandria database"}, "ground_state": {"method": "r²SCAN+rVV10", "program": "dft", "energy_above_hull_meV_per_atom": 59, "magnetic_order": "none"}, "notes_on_the_results": {"notes": ["By Löwdin's projections, Bi's p orbital along the axis of Vzz holds 0.91 electrons, and the two across it 1.37 each on average. These counts move charge from anions to cations, so they compare only between sites with like neighbours, and to about 0.03 electron. In our tests such counts followed large changes of a gradient, but not always those of about 10%.", "At Ba, a coarser mesh of k-points may change the gradient by up to a quarter, or by 0.04 × 10²¹ V/m² where it is small.", "The remaining notes are on the crystal's structure and ground state.", "Another structure of this formula, one from Alexandria in space group P6_3/mmc, lies 29 meV per atom below the crystal.", "Spin–orbit coupling takes the ground state's density of states at the Fermi level from 0.18 to 0.22 per eV per atom."]}, "run_times": {"this_property": ["r²SCAN+rVV10 single point with electric field gradients, 2 runs (4 atoms, 800 eV cutoff): 77 s (6,480 k-points) and 77 s (2,808 k-points) on 16 vCPUs.", "r²SCAN+rVV10 single point (4 atoms, 1,452 k-points): 20 s on 16 vCPUs (Intel Xeon).", "Together these used 46 vCPU-minutes."]}}